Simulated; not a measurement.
{"formula": "Ca4Pt", "space_group": "Cmce", "property": "orbital make-up of the electronic states", "method": {"name": "r²SCAN+rVV10, with Löwdin's projections of the states", "program": "our DFT code", "known_error": "In our tests on 61 crystals, our DFT code and VASP agreed within 0.05 eV on a centre and 1 point on a share nine times in ten, but another choice of orbitals often changes a share by 10 to 60% of itself, and typically moves a centre by 0.1 eV, or by 0.3 for an early metal's d and 0.7 for a metal's p."}, "notes": ["Our DFT code projects the states on free atoms' orbitals, made orthogonal by Löwdin's method, and our own script averages over energy, so counts and shares are approximate.", "A shell's centre is the mean energy of the middle 80% of its filled states, over all its element's atoms, and its marks are the means around their 10% and 90% points. Its count includes its share of the bonds, so a formally empty shell has one too.", "Energies are from the Fermi level, and states are counted down to −12 eV. A shell may have gaps between its marks, so its centre is a mean and needn't be a level. Weight in a distant band can pull a mark far out, and the centre too.", "Densities of states are of both spins, and are converged to about 5%, except beside narrow peaks and in dips. Those at the Fermi level are averaged over about 0.1 eV, so beside a steep edge they take in its tail.", "The empty d shell of Ca is projected on for the shares, and not for the counts.", "The d shell of Ca is wide enough to take in part of the neighbours' states, so its weight at the Fermi level can be too high.", "These states are calculated without spin–orbit coupling, which would split Pt 5d."], "caution": "Some of these results are doubtful; see the notes after them.", "values": {"filled_shells": {"Pt 5d": {"electrons_per_atom": 9.6, "centre_eV": -3.3, "lower_mark_eV": -3.5, "upper_mark_eV": -3.1}}, "states_at_the_fermi_level_per_eV_per_atom": 0.6, "mean_states_per_eV_per_atom_in_ranges_from_the_fermi_level": {"−1.5 to 0 eV": 0.52, "−0.3 to 0 eV": 0.52, "0 to 0.3 eV": 0.65, "0 to 1.5 eV": 0.95}, "shares_at_the_fermi_level_percent": {"Ca 3d": 58, "Pt 5d": 1, "the rest": 41}, "states_at_the_fermi_level_per_eV_per_atom_of_its_element": {"Ca 3d": 0.44, "Pt 5d": 0.038}}, "structure": {"cell": {"a": 7.936, "b": 13.825, "c": 6.592}, "sites": [["Ca", "8e", 0.25, 0.0825, 0.25], ["Ca", "8f", 0, 0.1658, 0.7594], ["Pt", "4a", 0, 0, 0]], "relaxed_in": "r²SCAN+rVV10", "starting_structure": "a calculated one from the Alexandria database"}, "ground_state": {"method": "r²SCAN+rVV10", "program": "our DFT code", "energy_above_hull_meV_per_atom": 36, "magnetic_order": "none"}, "notes_on_the_results": {"notes": ["Within 1.5 eV of the Fermi level the density of states, per eV and atom and averaged over about 0.1 eV, is highest (1.40) at the upper end of that range. Within 1.5 eV of the Fermi level it is lowest (0.26) at −1.40 eV.", "The rest of the states lies in shells that aren't named, such as most elements' outer s, or in no orbital, as between the atoms. At the Fermi level it is so large that the named shells are a poor description. Most metals' empty p shells aren't projected on, so their neighbours' counts and shares take in part of that weight."]}, "run_times": {"this_property": ["Our DFT code, r²SCAN+rVV10 single point with density of states, 2 runs (10 atoms, 150 k-points, 10×10×10 k-mesh for the density of states): 25 to 46 s each on 16 vCPUs.", "Of these, the runs added for the analysis of the shells (methods run: r²SCAN+rVV10) used 12 vCPU-minutes.", "Of these, the runs added for the analysis of the Fermi level (methods run: r²SCAN+rVV10) used 6.7 vCPU-minutes.", "A calculation may also rest on runs that weren't added for it."]}}